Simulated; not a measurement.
{"formula": "TlCdPuCl6", "space_group": "P-31c", "property": "magnetic ground state among collinear orders", "method": {"name": "r²SCAN+rVV10", "program": "dft", "known_error": "On compounds of Ce, Yb and the actinides in our tests, it told rightly whether a magnet has a net moment or is an antiferromagnet in 29 of 41, and gave moments to 30 of 43 that have no magnetic order."}, "notes": ["The moments are spins alone, and a site's is that within a sphere whose radius is about 0.4 of its atom's shortest bond.", "The values with spin–orbit coupling rest on a further run, with no atom moved and the spins started along c. All the others leave it out. A small change in an actinide's spin doesn't show that the coupling matters little.", "A partly filled 5f shell has several states in r²SCAN, and a calculation can end in one that is up to 0.1 eV per atom above the lowest, with another gap and another ranking of the magnetic orders.", "The moments on plutonium are the spins alone, without the orbital moment, which opposes the spin and is usually as large or larger. The real moments on plutonium, and their order, may be quite different, or they may vanish. With five 5f electrons plutonium's real moment is about 1 μB at most, and with six it is zero, so a larger spin here doesn't mean a larger real moment.", "r²SCAN puts the filled 5f levels of plutonium too high and the empty ones too low, so the real gap may be much wider than r²SCAN's, as it was by 1.5 to 2 eV in our tests of three dioxides.", "With spin–orbit coupling a gap in r²SCAN+rVV10 is usually too narrow, so it needn't be nearer the real one than the gap without."], "caution": "Some of these results are doubtful; see the notes after them.", "structure": {"cell": {"a": 7.004, "c": 13.148}, "sites": [["Tl", "2b", 0, 0, 0], ["Cd", "2c", "1/3", "2/3", 0.25], ["Pu", "2d", "2/3", "1/3", 0.25], ["Cl", "12i", 0.0104, 0.3778, 0.1344]], "relaxed_in": "r²SCAN+rVV10", "starting_structure": "a calculated one from the Alexandria database"}, "values": {"magnetic_order": "ferromagnetic", "kind_of_order_is_decided_in_this_method": false, "net_moment_μB_per_formula_unit": 5.0, "magnetisation_T": 0.21, "site_moments_μB": {"Pu": 4.71}, "with_spin_orbit": {"sizes_of_spin_moments_μB": {"Pu": 4.55}, "net_spin_moment_μB_per_formula_unit": 4.86}, "without_it_on_the_same_k_points": {"sizes_of_spin_moments_μB": {"Pu": 4.71}, "net_spin_moment_μB_per_formula_unit": 5.0}, "list_of_orders_from_another_structure_or_filling": [{"order": "parallel spins", "energy_meV_per_magnetic_atom": 0}, {"order": "spins opposed in none of the Pu–Pu pairs at 7.00 Å and all at 7.70 Å", "energy_meV_per_magnetic_atom": 0.1}, {"order": "spins opposed in 2/3 of the Pu–Pu pairs at 7.00 Å and all at 7.70 Å", "energy_meV_per_magnetic_atom": 0.4}, {"order": "spins opposed in 2/3 of the Pu–Pu pairs at 7.00 Å and none at 7.70 Å", "energy_meV_per_magnetic_atom": 0.5}]}, "ground_state": {"method": "r²SCAN+rVV10", "program": "dft", "energy_above_hull_meV_per_atom": 68}, "notes_on_the_results": {"notes": ["By their coarse meshes of k-points, the list's energies can be several meV off.", "The runs in the list of orders had another structure, spin state or filling of the orbitals than the ground state, so their energies don't measure the coupling of its spins.", "The magnetic order is undecided, since the lowest states are too close to rank with confidence. One of them has opposed spins and no net moment, and the values are for another. The spins lie 7.0 Å or more apart and hardly couple, so they would be paramagnetic at all but the lowest temperatures.", "This is the lowest state found from 14 collinear starts. The list's distances and energies, per Pu, are from rougher runs with fewer k-points, on one structure close to the final one. With the two compared states relaxed and with the full k-points, the best other state lies 0.1 meV per Pu higher.", "Parallel spins gain 286 meV per Pu on leaving the crystal's symmetry, under which the electrons share a degenerate level's orbitals equally. That comes from filling some of those orbitals rather than others, together with the distortion, and mostly from the filling if the atoms hardly move.", "Spin–orbit coupling, which the search of orders leaves out, splits an f shell's levels by itself, so the real crystal may gain nothing by distorting.", "A distortion to a lower symmetry strains the crystal by up to 0.4% and shifts atoms by up to 0.03 Å, which is averaged out in the structure that is given."]}}